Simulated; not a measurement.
{"formula": "Sr7Sn(BO3)6", "space_group": "R-3", "property": "electronic permittivity and Born charges", "method": {"name": "HSE06 perturbation theory, with the ions held, on the structure from r²SCAN", "program": "dft", "known_error": "In our tests of HSE06 on 19 crystals without moments, the electronic permittivity was typically 2% from the measured one, and at worst 35% too low."}, "notes": ["The indices and the reflectance, at normal incidence, hold well below the gap and above the vibrations, and the polarisability is by Clausius and Mossotti's relation. A single permittivity is a mean over directions, and the single index and the reflectance follow from the mean electronic permittivity. The principal indices are listed lowest first, and the birefringence is their spread.", "Tensors have x along a and y in the plane of a and b, and a Born tensor is that of the atom at its site's listed position, with a row for each direction of the field. An element's sites are numbered in the structure's order.", "The structure's stability wasn't tested in HSE06.", "The values leave out spin–orbit coupling.", "The remaining notes are on the crystal's structure and ground state.", "The gap in r²SCAN is typically 20 to 30% too narrow, by our tests."], "structure": {"cell": {"a": 12.474, "c": 9.245}, "sites": [["Sr", "3a", 0, 0, 0], ["Sr", "18f", 0.0349, 0.4643, 0.3068], ["Sn", "3b", 0, 0, 0.5], ["B", "18f", 0.0561, 0.1953, 0.2453], ["O", "18f", 0.0047, 0.2609, 0.191], ["O", "18f", 0.0294, 0.1559, 0.3903], ["O", "18f", 0.0363, 0.8644, 0.1684]], "relaxed_in": "r²SCAN", "starting_structure": "a calculated one from the Materials Cloud three-dimensional crystals database, as copied in the data set Massive Atomic Diversity"}, "values": {"electronic_permittivity": 2.88, "refractive_index": 1.7, "principal_refractive_indices": [1.693, 1.693, 1.702], "birefringence": 0.009, "reflectance_below_the_gap": 0.067, "electronic_polarisability_Å3_per_formula_unit": 38.1, "electronic_permittivity_tensor": [[2.86, 0, 0], [0, 2.86, 0], [0, 0, 2.9]], "born_charges_e": [{"site": "Sr1", "mean": 2.47, "tensor": [[2.3, -0.09, 0], [0.09, 2.3, 0], [0, 0, 2.8]]}, {"site": "Sr2", "mean": 2.5, "tensor": [[2.5, 0.2, 0.11], [0.14, 2.57, 0.01], [0.15, -0.05, 2.42]]}, {"site": "Sn", "mean": 4.04, "tensor": [[3.97, -0.03, 0], [0.03, 3.97, 0], [0, 0, 4.17]]}, {"site": "B", "mean": 2.02, "tensor": [[2.3, -0.71, -0.17], [-0.66, 1.27, -0.88], [-0.34, -0.56, 2.49]]}, {"site": "O1", "mean": -1.88, "tensor": [[-2.12, 0.42, -0.3], [0.53, -1.8, 0.36], [-0.3, 0.28, -1.71]]}, {"site": "O2", "mean": -1.88, "tensor": [[-1.48, 0.11, -0.06], [0.04, -1.66, 0.68], [0.02, 0.54, -2.5]]}, {"site": "O3", "mean": -1.84, "tensor": [[-1.83, -0.21, -0.11], [-0.29, -1.83, -0.26], [-0.19, -0.24, -1.86]]}]}, "ground_state": {"method": "r²SCAN", "program": "dft", "energy_above_hull_meV_per_atom": 0, "magnetic_order": "none"}, "run_times": {"this_property": ["HSE06 single point (32 atoms, 2×2×2 k-mesh): 17 s on 16 vCPUs (AMD EPYC).", "HSE06 DFPT permittivity and Born charges with their ground state (32 atoms, 2×2×2 k-mesh): 6.2 min on 16 vCPUs (AMD EPYC).", "Together these used 1.7 vCPU-hours."]}}